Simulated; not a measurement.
{"formula": "Cu3Au4Al2", "space_group": "C2/m", "property": "relaxed structure and formation energy", "method": {"name": "r²SCAN", "program": "our DFT code", "known_error": "On alloys and other crystals with few anions or none in our tests, it missed measured formation enthalpies by 0.05 eV per atom and volumes by 1.5% on average. Its competing phases and elements may have used any of our builds. Put on one zero, their energies agreed within 0.13 meV per atom in nine of ten, but about one magnetic run in fifty ended in another state."}, "notes": ["A learned potential took the relaxation's first steps, and DFT finished it. No distortion of lower symmetry was looked for, except any that an order of spins or orbitals brings, so the crystal may be unstable against one.", "The values with spin–orbit coupling rest on a further run, with no atom moved. All the others leave it out. In our tests on six compounds, our DFT code and VASP differed by 0.01 eV per atom on average in the coupling's effect on the formation energy.", "The hull is built from a list of measured and predicted phases of these elements, in the same method. Most of those were relaxed by a learned potential and then loosely by DFT, which in a few left the potential's cell as it was.", "In our tests the cohesive energies of 22 transition metals missed by 0.4 eV per atom on average, and a compound carries its elements' errors in proportion.", "The states at the Fermi level are averaged over about 0.1 eV.", "A label such as Cu1 counts that element's sites, in the structure's order.", "The formation energy is relative to fcc Cu, fcc Au and fcc Al."], "values": {"formation_energy_eV_per_atom": -0.213, "energy_above_hull_meV_per_atom": 23, "cohesive_energy_eV_per_atom": 3.83, "band_gap_eV": 0.0, "states_at_fermi_level_per_eV_per_atom": 0.27, "unenhanced_sommerfeld_coefficient_mJ_per_K2_per_mol_of_atoms": 0.63, "density_g_per_cm3": 12.78, "volume_Å3_per_atom": 14.9, "magnetic_order": "none", "formation_energy_with_spin_orbit_eV_per_atom": -0.229, "band_gap_with_spin_orbit_eV": 0.0, "states_at_fermi_level_with_spin_orbit_per_eV_per_atom": 0.27, "dimensions_of_bonding": 3, "is_polar": false, "nearest_neighbours_Å": {"Au–Al": 2.58, "Cu–Au": 2.67, "Cu–Al": 2.69}, "neighbours": {"Cu1": "6 Au (4 at 2.67 and 2 at 2.74 Å), 4 Al at 2.72 Å and 2 Cu at 2.74 Å [cuboctahedron]", "Cu2": "3 Al (2 at 2.69 and 1 at 2.93 Å), 2 Cu at 2.71 and 2.74 Å and 7 Au (4 at 2.75, 2 at 2.76 and 1 at 3.04 Å) [cuboctahedron]", "Au1": "3 Al (1 at 2.58 and 2 at 2.61 Å), 4 Cu (1 at 2.74, 2 at 2.75 and 1 at 3.04 Å) and 5 Au (1 at 2.91, 2 at 2.94 and 2 at 3.04 Å) [cuboctahedron]", "Au2": "2 Al at 2.58 and 2.68 Å, 6 Cu (2 at 2.67, 2 at 2.75 and 2 at 2.76 Å) and 4 Au (1 at 2.81, 1 at 2.91 and 2 at 2.94 Å) [cuboctahedron]", "Al": "5 Au (2 at 2.58, 2 at 2.61 and 1 at 2.68 Å), 5 Cu (2 at 2.69, 2 at 2.72 and 1 at 2.93 Å) and 2 Al at 2.99 Å [cuboctahedron]"}, "lowest_mixture_of_other_formulas": [{"formula": "Au2CuAl", "space_group": "Fm-3m", "share_of_atoms": 0.778, "formation_energy_eV_per_atom": -0.262, "structure_is_from": "the Materials Project"}, {"formula": "Cu2AuAl", "space_group": "Pmmn", "share_of_atoms": 0.111, "formation_energy_eV_per_atom": -0.245, "structure_is_by_analogy": true}, {"formula": "Cu3Au", "space_group": "Pm-3m", "share_of_atoms": 0.111, "formation_energy_eV_per_atom": -0.041, "structure_is_from": "the Materials Project"}], "energy_above_that_mixture_meV_per_atom": 23}, "structure": {"cell": {"a": 12.136, "b": 3.89, "c": 6.024, "beta": 109.4}, "sites": [["Cu", "2a", 0, 0, 0], ["Cu", "4i", 0.1075, 0, 0.6658], ["Au", "4i", 0.2275, 0, 0.2956], ["Au", "4i", 0.4496, 0, 0.6789], ["Al", "4i", 0.3445, 0, 0.007]], "relaxed_in": "r²SCAN", "before_relaxation": {"source": "a calculated one from the Alexandria database", "space_group": "C2/m", "cell": {"a": 12.254, "b": 3.928, "c": 6.119, "beta": 109.27}, "sites": [["Cu", "2a", 0, 0, 0], ["Cu", "4i", 0.1071, 0, 0.6656], ["Au", "4i", 0.2276, 0, 0.2918], ["Au", "4i", 0.4479, 0, 0.6769], ["Al", "4i", 0.3464, 0, 0.0095]]}}, "notes_on_the_results": {"notes": ["Another structure of this formula, one from Alexandria in space group C2/m too but with its atoms arranged differently, lies 5 meV per atom below the crystal. That structure has a formation energy of −0.218 eV per atom and 14.8 Å³ per atom, and is listed with 9 atoms in its primitive cell. On its own mesh of k-points, that structure's gap is zero in r²SCAN.", "No lower state came from starting with parallel spins."]}, "run_times": {"relaxation_and_ground_state": ["The learned potential PET-MAD, first guess at the structure, which DFT may not use (9 atoms): 16 s on 4 vCPUs (AMD EPYC).", "Our DFT code, r²SCAN single point, 4 runs (9 atoms): from 14 s (243 k-points, light settings) to 30 s (243 k-points, spin-polarised, light settings) on 4 vCPUs (Intel Xeon), summing to 84 s.", "Our DFT code, r²SCAN single point (9 atoms, 800 k-points): 13 s on 16 vCPUs (AMD EPYC).", "Our DFT code, r²SCAN relaxation, 2 runs (9 atoms): 11 s (288 k-points, 5 steps) and 21 s (800 k-points, 6 steps) on 16 vCPUs (AMD EPYC).", "Our DFT code, r²SCAN single point with band energies (9 atoms, 360 k-points, bands at 465 k-points): 15 s on 16 vCPUs (AMD EPYC).", "Our DFT code, r²SCAN single point with density of states (9 atoms, 240 k-points, 1,920-point k-mesh for the density of states): 9 s on 16 vCPUs (AMD EPYC).", "Our DFT code, r²SCAN+SOC single point with density of states (9 atoms, 240 k-points, 1,920-point k-mesh for the density of states): 46 s on 16 vCPUs (AMD EPYC).", "Together these used 37 vCPU-minutes."]}}